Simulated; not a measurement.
{"formula": "MoO3", "space_group": "P2_1/c", "property": "Bader charges", "method": {"name": "r²SCAN, with Bader's analysis of the density", "program": "our DFT code", "known_error": "In our tests on over 100 crystals, our DFT code's and VASP's mean charges of an element differed by 0.01 e in the median, and by about 0.3 e at most, in perchlorates, where our DFT code's match a calculation with all the electrons."}, "notes": ["Sites are numbered by element in the order of the structure's list, and are given only where an element's atoms differ by 0.05 e or more.", "A Bader charge is not an oxidation state: in a salt it's usually smaller, and in an alloy it also counts how the atoms share the space.", "Our own script averages the atoms' charges, and gives any maximum of the density on a bond between two like atoms of a non-metal or metalloid to those atoms.", "The remaining notes are on the crystal's structure and ground state.", "The gap in r²SCAN is typically 20 to 30% too narrow, by our tests."], "values": {"mean_charges_e": {"Mo": 2.87, "O": -0.96}, "charges_of_unlike_sites_e": {"O1": -0.94, "O2": -0.91, "O3": -0.91, "O4": -1.03, "O5": -1.03, "O6": -0.93}, "mean_basin_volumes_Å3": {"Mo": 9.1, "O": 14.6}}, "structure": {"cell": {"a": 7.19, "b": 7.621, "c": 10.529, "beta": 131.95}, "sites": [["Mo", "4e", 0.0381, 0.0437, 0.2871], ["Mo", "4e", 0.4582, 0.5352, 0.7084], ["O", "4e", 0.0226, 0.239, 0.7297], ["O", "4e", 0.2074, 0.0135, 0.9976], ["O", "4e", 0.2139, 0.0536, 0.5039], ["O", "4e", 0.2838, 0.5354, 0.2831], ["O", "4e", 0.2859, 0.5361, 0.7879], ["O", "4e", 0.4901, 0.7389, 0.2074]], "relaxed_in": "r²SCAN", "starting_structure": "a calculated one from the Materials Project"}, "ground_state": {"method": "r²SCAN", "program": "our DFT code", "energy_above_hull_meV_per_atom": 0, "magnetic_order": "none"}, "run_times": {"this_property": ["Our DFT code, r²SCAN single point with Bader charges (32 atoms, 96 k-points): 13 s on 16 vCPUs (AMD EPYC)."]}}